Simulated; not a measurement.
{"formula": "C5H3CuIN3S", "space_group": "P2_1/c", "property": "orbital make-up of the electronic states", "method": {"name": "r²SCAN+rVV10, with Löwdin's projections of the states", "program": "our DFT code", "known_error": "In our tests on 61 crystals, our DFT code and VASP agreed within 0.05 eV on a centre and 1 point on a share nine times in ten, but another choice of orbitals often changes a share by 10 to 60% of itself, and typically moves a centre by 0.1 eV, or by 0.3 for an early metal's d and 0.7 for a metal's p."}, "notes": ["Our DFT code projects the states on free atoms' orbitals, made orthogonal by Löwdin's method, and our own script averages over energy, so counts and shares are approximate.", "A shell's centre is the mean energy of the middle 80% of its filled states, over all its element's atoms, and its marks are the means around their 10% and 90% points. Its count includes its share of the bonds, so a formally empty shell has one too.", "What a shell has below the lowest energy that is counted, as in the 2s bands of N, O and F, is left out, so its count can be short.", "Energies are from the valence-band top, and states are counted down to −12 eV. A shell may have gaps between its marks, so its centre is a mean and needn't be a level. Weight in a distant band can pull a mark far out, and the centre too.", "The shares of the highest filled and the lowest empty state are means over any states that are degenerate with them. Those within 0.3 eV can differ, since a flatter band nearby can outweigh that state.", "The rest of the states lies in shells that aren't named, such as most elements' outer s, or in no orbital, as between the atoms. Most metals' empty p shells aren't projected on, so their neighbours' counts and shares take in part of that weight.", "These states are calculated without spin–orbit coupling, which would split I 5p.", "The remaining notes are on the crystal's structure and ground state.", "r²SCAN+rVV10 puts Cu's and Ag's filled d levels too high, so such a compound's gap is typically 0.6 to 1.1 eV too narrow, and can close."], "structure": {"cell": {"a": 10.358, "b": 7.543, "c": 10.98, "beta": 106.46}, "sites": [["Cu", "4e", 0.0496, 0.1494, 0.0635], ["C", "4e", 0.0647, 0.7057, 0.7293], ["C", "4e", 0.2114, 0.0744, 0.4919], ["C", "4e", 0.2622, 0.1457, 0.9392], ["C", "4e", 0.3018, 0.0051, 0.4326], ["C", "4e", 0.3529, 0.2187, 0.881], ["N", "4e", 0.0148, 0.7537, 0.8068], ["N", "4e", 0.1922, 0.2501, 0.4959], ["N", "4e", 0.3734, 0.1087, 0.3775], ["H", "4e", 0.1548, 0.5106, 0.0375], ["H", "4e", 0.2454, 0.004, 0.9397], ["H", "4e", 0.3181, 0.6369, 0.9301], ["S", "4e", 0.1359, 0.6405, 0.6211], ["I", "4e", 0.4632, 0.0516, 0.7941]], "relaxed_in": "r²SCAN+rVV10", "starting_structure": "a measured one from the Crystallography Open Database"}, "values": {"filled_shells": {"Cu 3d": {"electrons_per_atom": 9.7, "centre_eV": -1.49, "lower_mark_eV": -3.8, "upper_mark_eV": -0.5}, "C 2p": {"electrons_per_atom": 2.3, "centre_eV": -6.22, "lower_mark_eV": -9.6, "upper_mark_eV": -2.7}, "N 2p": {"electrons_per_atom": 3.4, "centre_eV": -5.41, "lower_mark_eV": -8.9, "upper_mark_eV": -2.2}, "H 1s": {"electrons_per_atom": 0.6, "centre_eV": -7.41, "lower_mark_eV": -9.6, "upper_mark_eV": -4.7}, "S 3p": {"electrons_per_atom": 4.3, "centre_eV": -4.06, "lower_mark_eV": -7.8, "upper_mark_eV": -0.6}, "I 5p": {"electrons_per_atom": 4.8, "centre_eV": -2.85, "lower_mark_eV": -5.7, "upper_mark_eV": -1.8}}, "shares_within_0.3_eV_of_the_valence_band_top_percent": {"Cu 3d": 56, "S 3p": 26, "N 2p": 12, "C 2p": 2, "the rest": 4}, "shares_within_0.3_eV_of_the_conduction_band_bottom_percent": {"N 2p": 51, "C 2p": 39, "Cu 3d": 3, "I 5p": 2, "S 3p": 1, "the rest": 5}, "shares_of_the_highest_filled_state_percent": {"Cu 3d": 55, "S 3p": 28, "N 2p": 12, "C 2p": 1, "the rest": 4}, "shares_of_the_lowest_empty_state_percent": {"N 2p": 51, "C 2p": 39, "Cu 3d": 3, "S 3p": 1, "the rest": 5}}, "ground_state": {"method": "r²SCAN+rVV10", "program": "our DFT code", "energy_above_hull_meV_per_atom": 345, "magnetic_order": "none"}, "notes_on_the_results": {"notes": ["The remaining notes are on the crystal's structure and ground state.", "Its volume ends 6% smaller than in the measured structure from which it began. The calculation leaves out thermal and zero-point expansion."]}, "run_times": {"this_property": ["Our DFT code, r²SCAN+rVV10 single point with density of states (56 atoms, 36 k-points, 288-point k-mesh for the density of states): 3.3 min on 16 vCPUs (AMD EPYC)."]}}